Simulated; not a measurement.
{"formula": "CaP2O6", "space_group": "C2/c", "property": "effective masses", "method": {"name": "r²SCAN without spin–orbit coupling or phonons, as the bare bands' conductivity masses, averaged over each edge's carriers at 300 K", "program": "The DFT code and BoltzTraP2 26.3.1", "known_error": "We have no test on bands as narrow as its holes', whose masses depend strongly on the functional, and whose real carriers often hop as small polarons, while in our tests the electrons' masses of 12 semiconductors were 8% off HSE06's."}, "notes": ["A carrier's mass is the harmonic mean over directions.", "The distance to the next band is the least at one k-point, among the states within 0.1 eV of the edge.", "Values are capped at 50 mₑ. A heavier mass is only rough, and the interpolation's noise can make it far too light.", "Coordinates of k are in the reciprocal axes of the conventional cell.", "The remaining notes are on the crystal's structure and ground state.", "The gap in r²SCAN is typically 20 to 30% too narrow, by our tests."], "caution": "The crystal's structure or ground state is in some doubt; see the notes after the results.", "values": {"electron_mass_mₑ": 0.54, "electron_masses_by_direction_mₑ": {"along c": 0.47, "along b": 0.56, "normal to the bc plane": 0.6}, "electron_density_of_states_mass_mₑ": 0.53, "effective_density_of_conduction_states_at_300_K_per_cm3": 9.7e+18, "conduction_bottom_at": "Γ", "distance_to_the_next_conduction_band_eV": 1.43, "hole_mass_mₑ": 3.2, "hole_masses_by_direction_mₑ": {"along c": 1.6, "along b": 3.1, "normal to the bc plane": "over 50"}, "hole_density_of_states_mass_mₑ": 5.5, "effective_density_of_valence_states_at_300_K_per_cm3": 3.2e+20, "valence_top_at": "zone-boundary point k = (1, 0, 0)", "distance_to_the_next_valence_band_eV": 0.08}, "structure": {"cell": {"a": 10.426, "b": 9.723, "c": 4.954, "beta": 104.77}, "sites": [["Ca", "4e", 0, 0.1305, 0.25], ["P", "8f", 0.2189, 0.4163, 0.224], ["O", "8f", 0.1328, 0.0698, 0.6929], ["O", "8f", 0.1581, 0.278, 0.2042], ["O", "8f", 0.1589, 0.4935, 0.935]], "relaxed_in": "r²SCAN", "starting_structure": "a calculated one from the Alexandria database"}, "ground_state": {"method": "r²SCAN", "program": "dft", "energy_above_hull_meV_per_atom": 15, "magnetic_order": "none"}, "notes_on_the_results": {"notes": ["Holes, whose edge lies at the zone-boundary point k = (1, 0, 0): 1.63 mₑ along c, 3.09 along b and 140 normal to the bc plane, with a harmonic mean of 3.18. Their density-of-states mass, with all bands and valleys, is 5.47 mₑ. At the edge's own wavevector, the next band lies 0.24 eV lower. Among the states within 0.1 eV of the edge, that vertical distance falls to about 0.08 eV.", "The remaining notes are on the crystal's structure and ground state.", "The crystal lies 15 meV per atom above another structure of this formula, a measured one (COD 4000621) in space group Cc."]}, "run_times": {"this_property": ["r²SCAN single point with band energies, 5 runs (18 atoms, 40 k-points): from 7 s (bands at 76 k-points) to 12 s (bands at 320 k-points) on 16 vCPUs (AMD EPYC), summing to 50 s.", "BoltzTraP2, band interpolation and Boltzmann transport (18 atoms, 6 bands, 521 irreducible k-points): 7 s on 4 vCPUs (AMD EPYC).", "Together these used 14 vCPU-minutes."]}}